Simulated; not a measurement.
{"series": "Binding of L, with a charge of −2, to give Au(I) with 1 × L, at a net charge of −1", "what_changes": "the ligand L", "about": "These values are gathered from the members' own records, and the series may have further members that aren't given here. A pair of members is compared in the methods that have both. The methods disagree on it if two put it in opposite orders, each by more than any stated margin, and it's otherwise too close to tell if one is within that margin. Signs are counted likewise. A percentage is null where the mean size is within the margin. Agreement between methods doesn't show that they're right.", "quantities": [{"quantity": "log₁₀ K of binding, with 12 outer waters", "methods_and_checks": ["Single points in def2-TZVPD and SMD water, with any CCSD(T) in a local approximation (DLPNO) and near its basis limit, on B3LYP-D4's structures and vibrations of the lowest forms that a learned potential proposed, at 25 °C. Any CCSD(T) has ωB97M-V's outer waters. All methods share their arrangements, which scatter by about 6 kJ/mol a solute, so small differences between members may be chance. Against 553 binding constants that were measured, or follow from measured constants, ωB97M-V's values with 12 outer waters were 2.5 powers of ten off on average (50% of their mean size), with a mean error of +1.8. The other methods' average misses were: PBE0-D3(BJ) 3.3, r²SCAN-D4 2.9, CCSD(T) 2.5 (on 131). Between like-charged cases that differ only in the ion or the ligand, the 2741 changes were off by 67% of their measured mean size, and 92% of the 1754 of a power of ten or more had the right sign. Within one oxidation state, the 2708 changes were off by 67% of their measured mean size, and 92% of the 1736 of a power of ten or more had the right sign. The check of ωB97M-V, whose marks were 2 powers of ten, 50% and 85%, was missed."], "members": [{"member": "malonate, as C₃H₂O₄²⁻", "note": "[Au(H₂O)₂]⁺ + C₃H₂O₄²⁻ ⇌ [Au(C₃H₃O₄)(OH)]⁻ + H₂O.", "ωB97M-V": 1.2, "PBE0-D3(BJ)": 1.0, "r²SCAN-D4": 1.5, "CCSD(T)": 4.0}, {"member": "oxalate, as C₂O₄²⁻", "note": "[Au(H₂O)₂]⁺ + C₂O₄²⁻ ⇌ [Au(C₂O₄)(H₂O)]⁻ + H₂O.", "ωB97M-V": 4.0, "PBE0-D3(BJ)": 4.2, "r²SCAN-D4": 4.2, "CCSD(T)": 6.3}, {"member": "sulfate, as SO₄²⁻", "note": "[Au(H₂O)₂]⁺ + SO₄²⁻ ⇌ [Au(SO₄)(H₂O)]⁻ + H₂O.", "ωB97M-V": 3.9, "PBE0-D3(BJ)": 3.2, "r²SCAN-D4": 3.4, "CCSD(T)": 6.4}, {"member": "sulfite, as SO₃²⁻", "note": "[Au(H₂O)₂]⁺ + SO₃²⁻ ⇌ [Au(SO₃)(H₂O)]⁻ + H₂O.", "ωB97M-V": 17.0, "PBE0-D3(BJ)": 19.3, "r²SCAN-D4": 19.5, "CCSD(T)": 23.0}, {"member": "thiosulfate, as S₂O₃²⁻", "note": "[Au(H₂O)₂]⁺ + S₂O₃²⁻ ⇌ [Au(S₂O₃)(H₂O)]⁻ + H₂O.", "ωB97M-V": 18.3, "PBE0-D3(BJ)": 19.8, "r²SCAN-D4": 19.6, "CCSD(T)": 22.1}], "agreement": {"margin": 0.5, "all methods": {"on_each_member's_sign": {"agree": 5, "disagree": 0}, "on_each_pair's_order": {"agree": 8, "disagree": 1, "too_close_to_tell": 1}}, "PBE0-D3(BJ) against ωB97M-V": {"on_each_member's_sign": {"agree": 5, "disagree": 0}, "on_each_pair's_order": {"agree": 8, "disagree": 0, "too_close_to_tell": 2}, "mean_difference": 0.62, "mean_absolute_difference_as_percent_of_the_mean_size": 11.0, "mean_absolute_difference_in_changes_between_members_as_percent_of_their_mean_size": 16.3}, "r²SCAN-D4 against ωB97M-V": {"on_each_member's_sign": {"agree": 5, "disagree": 0}, "on_each_pair's_order": {"agree": 8, "disagree": 0, "too_close_to_tell": 2}, "mean_difference": 0.76, "mean_absolute_difference_as_percent_of_the_mean_size": 10.8, "mean_absolute_difference_in_changes_between_members_as_percent_of_their_mean_size": 15.0}, "CCSD(T) against ωB97M-V": {"on_each_member's_sign": {"agree": 5, "disagree": 0}, "on_each_pair's_order": {"agree": 8, "disagree": 1, "too_close_to_tell": 1}, "mean_difference": 3.48, "mean_absolute_difference_as_percent_of_the_mean_size": 39.2, "mean_absolute_difference_in_changes_between_members_as_percent_of_their_mean_size": 18.4}}}, {"quantity": "log₁₀ K of binding, with no outer waters", "methods_and_checks": ["Single points in def2-TZVPD and SMD water, with any CCSD(T) in a local approximation (DLPNO) and near its basis limit, on B3LYP-D4's structures and vibrations of the lowest forms that a learned potential proposed, at 25 °C. Each species' form was chosen by ωB97M-V, allowing for outer waters, and so needn't be its lowest without them, or in another method. Against 553 binding constants that were measured, or follow from measured constants, ωB97M-V's values with no outer waters were 9.3 powers of ten off on average (185% of their mean size), with a mean error of +9.3. The other methods' average misses were: PBE0-D3(BJ) 10.0, r²SCAN-D4 10.1, LC-ωPBE-D3(BJ) 10.4, CCSD(T) 9.1 (on 188). Between like-charged cases that differ only in the ion or the ligand, the 2741 changes were off by 121% of their measured mean size, and 93% of the 1754 of a power of ten or more had the right sign. Within one oxidation state, the 2708 changes were off by 120% of their measured mean size, and 93% of the 1736 of a power of ten or more had the right sign. The check of ωB97M-V, whose marks were 2 powers of ten, 50% and 85%, was missed."], "members": [{"member": "malonate, as C₃H₂O₄²⁻", "note": "[Au(H₂O)₂]⁺ + C₃H₂O₄²⁻ ⇌ [Au(C₃H₃O₄)(OH)]⁻ + H₂O.", "ωB97M-V": 12.9, "PBE0-D3(BJ)": 15.6, "r²SCAN-D4": 17.5, "LC-ωPBE-D3(BJ)": 13.5, "CCSD(T)": 15.7}, {"member": "oxalate, as C₂O₄²⁻", "note": "[Au(H₂O)₂]⁺ + C₂O₄²⁻ ⇌ [Au(C₂O₄)(H₂O)]⁻ + H₂O.", "ωB97M-V": 9.8, "PBE0-D3(BJ)": 10.8, "r²SCAN-D4": 12.1, "LC-ωPBE-D3(BJ)": 9.7, "CCSD(T)": 12.1}, {"member": "sulfate, as SO₄²⁻", "note": "[Au(H₂O)₂]⁺ + SO₄²⁻ ⇌ [Au(SO₄)(H₂O)]⁻ + H₂O.", "ωB97M-V": 8.9, "PBE0-D3(BJ)": 9.9, "r²SCAN-D4": 11.1, "LC-ωPBE-D3(BJ)": 9.0, "CCSD(T)": 11.3}, {"member": "sulfite, as SO₃²⁻", "note": "[Au(H₂O)₂]⁺ + SO₃²⁻ ⇌ [Au(SO₃)(H₂O)]⁻ + H₂O.", "ωB97M-V": 27.7, "PBE0-D3(BJ)": 32.7, "r²SCAN-D4": 34.7, "LC-ωPBE-D3(BJ)": 29.8, "CCSD(T)": 33.7}, {"member": "thiosulfate, as S₂O₃²⁻", "note": "[Au(H₂O)₂]⁺ + S₂O₃²⁻ ⇌ [Au(S₂O₃)(H₂O)]⁻ + H₂O.", "ωB97M-V": 25.1, "PBE0-D3(BJ)": 28.4, "r²SCAN-D4": 29.4, "LC-ωPBE-D3(BJ)": 26.1, "CCSD(T)": 28.8}], "agreement": {"margin": 0.5, "all methods": {"on_each_member's_sign": {"agree": 5, "disagree": 0}, "on_each_pair's_order": {"agree": 10, "disagree": 0}}, "PBE0-D3(BJ) against ωB97M-V": {"on_each_member's_sign": {"agree": 5, "disagree": 0}, "on_each_pair's_order": {"agree": 10, "disagree": 0}, "mean_difference": 2.6, "mean_absolute_difference_as_percent_of_the_mean_size": 15.4, "mean_absolute_difference_in_changes_between_members_as_percent_of_their_mean_size": 19.5}, "r²SCAN-D4 against ωB97M-V": {"on_each_member's_sign": {"agree": 5, "disagree": 0}, "on_each_pair's_order": {"agree": 10, "disagree": 0}, "mean_difference": 4.08, "mean_absolute_difference_as_percent_of_the_mean_size": 24.2, "mean_absolute_difference_in_changes_between_members_as_percent_of_their_mean_size": 22.5}, "LC-ωPBE-D3(BJ) against ωB97M-V": {"on_each_member's_sign": {"agree": 5, "disagree": 0}, "on_each_pair's_order": {"agree": 10, "disagree": 0}, "mean_difference": 0.74, "mean_absolute_difference_as_percent_of_the_mean_size": 4.6, "mean_absolute_difference_in_changes_between_members_as_percent_of_their_mean_size": 10.0}, "CCSD(T) against ωB97M-V": {"on_each_member's_sign": {"agree": 5, "disagree": 0}, "on_each_pair's_order": {"agree": 10, "disagree": 0}, "mean_difference": 3.44, "mean_absolute_difference_as_percent_of_the_mean_size": 20.4, "mean_absolute_difference_in_changes_between_members_as_percent_of_their_mean_size": 16.4}}}, {"quantity": "the product's shortest bond from the centre to that ligand, in Å", "methods_and_checks": ["B3LYP-D4 in C-PCM water, with no outer waters. Each species' form was chosen by ωB97M-V, allowing for outer waters, and so needn't be its lowest without them, or in another method."], "members": [{"member": "malonate, as C₃H₂O₄²⁻", "note": "In [Au(C₃H₃O₄)(OH)]⁻.", "B3LYP-D4": 2.06}, {"member": "oxalate, as C₂O₄²⁻", "note": "In [Au(C₂O₄)(H₂O)]⁻.", "B3LYP-D4": 2.03}, {"member": "sulfate, as SO₄²⁻", "note": "In [Au(SO₄)(H₂O)]⁻.", "B3LYP-D4": 2.022}, {"member": "sulfite, as SO₃²⁻", "note": "In [Au(SO₃)(H₂O)]⁻.", "B3LYP-D4": 2.272}, {"member": "thiosulfate, as S₂O₃²⁻", "note": "In [Au(S₂O₃)(H₂O)]⁻.", "B3LYP-D4": 2.272}]}]}